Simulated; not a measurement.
{"material": "amorphous SiO₂/largely crystalline HfO₂ with an oxide layer of 50% Gd and 50% Ta", "family": "dipole layers between amorphous silica and largely crystalline hafnia", "design": {"dopant": "Gd", "codopant": "Ta", "share": 50}, "added_cations_1e14_per_cm2": {"Gd": 3.63, "Ta": 3.63}, "method": "Learned potentials made this structure. NEP89 quenched the two films, and PET-MAD relaxed them, and then, with every mass set to 25 u, melted the middle of the stack at 5000 K, held it at 3200 K for 4.5 ps, cooled it to 1400 K in 9 ps and then to 100 K, and relaxed it. r²SCAN in VASP at 420 eV (PAW, Γ point, dipole correction) then relaxed it for up to 12 steps, towards 0.12 eV/Å. Atoms tagged 0 stayed where the potentials put them, and those tagged 2 moved as one body. A threshold shift is the vacuum step of a blank, which is the same stack with a layer of HfO₂, less this stack's. The learned potential is poor for open 4f shells, so it melted Y in place of Gd, and only the DFT relaxation tells the two apart. There Gd is trivalent, with its 4f electrons held in the core, so their levels are left out of the gap. Our DFT code has no PAW file of Eu, Gd or Yb with 4f in the core, so VASP calculated these cells. The undoped ones are our DFT code's.", "check_against_measurements": "This method missed its check: for six elements, differences between mean shifts were 0.32 V off, where 0.25 was allowed and predicting no change gives 0.44. That supports a large change's direction, and not its size. The other quantities are unchecked. Measured with Gd alone, in other stacks: about −0.35 V from a cap of unknown dose, though +0.11 V without the gate's silicon overlayer (Caraveo-Frescas et al., Applied Physics Letters, 2012).", "limits": "There is no silicon channel, gate metal or fixed charge, and the layer was put at the interface by hand. The potentials have no explicit long-range electrostatics. PET-MAD's energies favour large dipoles more than r²SCAN's do, so it probably exaggerates differences between layers. The slab's free faces can set its gap. The melt's height is fixed by an assumed volume for each oxide, which the added thickness mostly repeats.", "note": "This is one small glass. Its step scatters from glass to glass by 0.6 to 1.2 V, depending on the layer, so only the mean of many is a prediction. A state's shares are of its weight inside VASP's PAW spheres, and another division would give other shares.", "zero_of_the_shifts": "The blank only adds HfO₂ to HfO₂, which should shift nothing, yet its vacuum step lies 0.26 ± 0.05 V from that of the stack with no layer, for an unknown cause. So the zero of these shifts is unsure by about that much, and those from the blank were mostly more negative than the measured ones. This layer's mean shift is negative from the blank and positive from the stack with no layer, so the calculation doesn't show which way it moves a threshold.", "threshold_shift_of_all_cells_V": {"mean": -0.164, "standard_error": 0.07, "cells": 128, "mean_from_the_stack_with_no_layer": 0.1}, "r2SCAN": {"vacuum_step_hafnia_less_silica_eV": -2.006, "slab_gap_eV": 3.877, "highest_filled_state_shares": {"O": 0.96, "Si": 0.01, "Hf": 0.0, "Ta": 0.0, "Gd": 0.03}, "lowest_empty_state_shares": {"O": 0.13, "Si": 0.0, "Hf": 0.86, "Ta": 0.01, "Gd": 0.0}, "threshold_shift_V": 0.447, "largest_force_left_eV_per_angstrom": 0.251, "dopants": {"Gd": {"effective_coordination_number": 5.36, "oxygen_bond_angstrom": 2.303, "share_of_its_oxygens_on_Si": 0.5, "share_of_its_oxygens_on_Hf": 0.55}, "Ta": {"effective_coordination_number": 4.96, "oxygen_bond_angstrom": 1.937, "share_of_its_oxygens_on_Si": 0.25, "share_of_its_oxygens_on_Hf": 0.65}}, "Si_O_Si_bridges": 41, "oxygens_on_one_Si": 14, "O_O_bonds": 0}, "structure_from_the_learned_potentials": {"cell_angstrom": [10.5, 10.5, 30.0], "elements": "O O Si O O O O Si Si O O Si O O O Si O O Si Si Si O O Si O O O Si O O Si Si O O O O O Si Si O O O Si Si O O Si O O Si O O O O O O O O O Si O Si Si O O O O Si Si O O Si O Hf O Hf O Hf Hf O O Hf Hf O O O O Hf O O O O O O O Hf O Hf O Hf O Hf O O Hf O O Hf O O O Hf O Hf O O O O O Hf O O O Hf O O O O Hf Hf O Hf Hf Hf O O O Hf O O O O O Hf O Ta Gd Ta Gd O O O O O O O Gd O O O O Gd O O O Ta O Ta", "tags": "011101000101001110010010000011001100010010101110111010100001101011110111112211121121222211222112111112122111222222221111121112121221121222211222111111111111111111111111", "positions_angstrom": [[2.293, 9.936, 7.443], [6.758, 10.464, 10.814], [5.283, 0.383, 14.732], [3.095, 5.71, 11.405], [10.026, 10.475, 7.648], [8.896, 8.847, 10.145], [7.614, 9.796, 6.339], [3.198, 8.731, 6.848], [0.568, 2.601, 8.916], [3.995, 3.331, 11.102], [9.346, 1.275, 5.551], [7.424, 2.162, 13.547], [1.461, 1.271, 8.924], [9.196, 4.045, 5.683], [7.242, 5.807, 12.743], [6.588, 6.295, 9.989], [9.598, 6.589, 12.381], [6.15, 9.936, 8.495], [1.002, 10.329, 8.342], [8.56, 5.494, 11.858], [3.392, 6.002, 7.725], [3.493, 7.612, 8.001], [7.94, 8.801, 12.554], [0.441, 7.893, 6.048], [5.853, 1.203, 6.533], [0.282, 7.858, 7.69], [1.754, 5.787, 7.791], [6.083, 5.442, 6.99], [8.061, 5.676, 10.335], [4.198, 0.555, 10.219], [0.398, 6.431, 8.5], [9.341, 2.633, 6.472], [5.468, 5.407, 10.702], [4.993, 5.496, 14.041], [2.081, 8.043, 5.776], [0.166, 2.857, 7.374], [4.703, 9.292, 6.367], [4.029, 4.737, 10.368], [6.062, 10.117, 6.878], [10.09, 9.16, 5.467], [7.42, 5.832, 15.331], [6.029, 2.026, 8.994], [7.492, 9.04, 10.97], [9.2, 10.286, 6.243], [0.928, 9.52, 9.759], [1.551, 3.521, 9.76], [2.779, 1.382, 16.248], [9.614, 5.577, 7.904], [0.49, 2.178, 12.415], [6.609, 5.175, 14.09], [9.768, 2.355, 9.964], [6.267, 6.156, 8.433], [5.211, 9.332, 14.419], [4.55, 5.86, 6.523], [0.062, 8.79, 12.148], [10.116, 6.56, 5.536], [7.469, 5.895, 6.217], [5.995, 3.833, 6.994], [8.076, 2.392, 7.451], [5.696, 0.529, 9.674], [6.158, 1.157, 13.582], [9.087, 5.544, 6.328], [9.654, 2.57, 11.582], [3.85, 4.76, 8.694], [2.574, 0.12, 17.235], [2.764, 7.836, 16.965], [6.521, 7.826, 10.504], [10.444, 8.498, 10.529], [6.465, 2.39, 7.476], [9.382, 4.13, 12.096], [0.34, 6.958, 10.028], [9.353, 8.058, 13.022], [6.374, 4.485, 20.861], [8.121, 0.414, 20.347], [4.672, 0.447, 22.524], [8.164, 1.709, 24.102], [9.166, 7.914, 14.605], [1.099, 5.854, 20.428], [0.176, 10.392, 16.646], [6.41, 2.86, 24.531], [6.508, 1.74, 20.715], [9.204, 6.13, 16.35], [9.91, 4.294, 23.0], [1.695, 2.306, 19.522], [4.671, 5.697, 22.518], [9.917, 0.418, 24.477], [1.161, 0.452, 22.519], [4.666, 6.956, 24.1], [8.193, 9.212, 19.12], [8.101, 4.042, 19.075], [9.92, 8.11, 24.529], [8.167, 8.425, 22.716], [4.669, 8.424, 22.711], [6.346, 9.681, 20.87], [3.055, 2.796, 17.086], [4.665, 1.709, 24.103], [9.698, 1.69, 20.179], [4.846, 5.839, 20.371], [0.004, 8.169, 17.056], [6.372, 3.044, 19.084], [2.854, 10.134, 20.643], [1.162, 1.709, 24.101], [6.665, 6.869, 20.103], [1.161, 3.176, 22.71], [1.163, 6.96, 24.096], [4.705, 4.596, 18.767], [0.705, 9.997, 18.703], [0.903, 0.641, 20.406], [6.421, 0.418, 24.474], [4.664, 3.171, 22.708], [2.913, 5.667, 24.462], [9.917, 9.546, 23.003], [8.16, 5.702, 22.519], [2.912, 4.29, 22.997], [8.161, 3.175, 22.712], [1.156, 5.7, 22.516], [4.332, 2.242, 19.503], [0.5, 6.123, 15.429], [6.647, 7.919, 17.157], [9.986, 8.254, 19.138], [2.966, 4.801, 20.788], [2.914, 8.107, 24.528], [1.073, 9.455, 15.075], [4.815, 0.54, 20.447], [10.071, 4.486, 20.781], [6.415, 5.667, 24.476], [9.099, 6.411, 18.399], [6.414, 8.108, 24.533], [6.241, 8.471, 18.929], [6.42, 9.542, 23.005], [8.172, 0.451, 22.521], [2.895, 8.96, 18.635], [8.282, 5.632, 20.301], [6.413, 4.294, 23.002], [8.516, 2.047, 14.786], [9.912, 2.861, 24.529], [2.914, 0.418, 24.47], [8.166, 6.957, 24.104], [2.913, 2.858, 24.528], [6.34, 0.405, 16.015], [9.94, 9.72, 20.912], [1.166, 8.426, 22.706], [9.911, 5.668, 24.472], [2.917, 9.542, 23.003], [2.561, 7.121, 14.07], [7.842, 1.493, 16.663], [0.266, 3.266, 14.582], [3.007, 3.537, 18.813], [10.131, 3.365, 18.614], [9.703, 4.235, 16.448], [2.184, 4.26, 13.893], [4.272, 7.536, 19.442], [8.271, 1.911, 12.182], [6.762, 3.602, 13.836], [1.27, 1.618, 15.624], [8.742, 10.152, 16.214], [7.148, 8.761, 15.305], [1.525, 7.627, 19.553], [6.706, 2.953, 17.028], [4.762, 9.923, 18.748], [3.916, 1.192, 15.107], [2.581, 1.85, 10.906], [1.482, 4.772, 18.679], [9.83, 6.984, 20.716], [7.398, 1.177, 18.565], [1.49, 7.732, 15.621], [9.712, 1.651, 17.305], [3.25, 5.598, 13.29]]}, "structure_after_r2SCAN": {"cell_angstrom": [10.5, 10.5, 30.0], "elements": "O O Si O O O O Si Si O O Si O O O Si O O Si Si Si O O Si O O O Si O O Si Si O O O O O Si Si O O O Si Si O O Si O O Si O O O O O O O O O Si O Si Si O O O O Si Si O O Si O Hf O Hf O Hf Hf O O Hf Hf O O O O Hf O O O O O O O Hf O Hf O Hf O Hf O O Hf O O Hf O O O Hf O Hf O O O O O Hf O O O Hf O O O O Hf Hf O Hf Hf Hf O O O Hf O O O O O Hf O Ta Gd Ta Gd O O O O O O O Gd O O O O Gd O O O Ta O Ta", "tags": "011101000101001110010010000011001100010010101110111010100001101011110111112211121121222211222112111112122111222222221111121112121221121222211222111111111111111111111111", "positions_angstrom": [[2.293, 9.936, 7.443], [6.745, 10.354, 10.813], [5.354, -0.026, 14.437], [3.017, 5.799, 11.221], [10.026, 10.475, 7.648], [8.948, 8.853, 10.162], [7.614, 9.796, 6.339], [3.198, 8.731, 6.848], [0.568, 2.601, 8.916], [3.907, 3.526, 11.337], [9.346, 1.275, 5.551], [7.464, 1.828, 13.335], [1.461, 1.271, 8.924], [9.196, 4.045, 5.683], [7.309, 5.627, 12.696], [6.628, 6.197, 9.983], [9.634, 6.432, 12.148], [6.15, 9.936, 8.495], [1.002, 10.329, 8.342], [8.593, 5.294, 11.769], [3.392, 6.002, 7.725], [3.493, 7.612, 8.001], [8.027, 8.662, 12.57], [0.441, 7.893, 6.048], [5.853, 1.203, 6.533], [0.282, 7.858, 7.69], [1.754, 5.787, 7.791], [6.083, 5.442, 6.99], [8.047, 5.436, 10.259], [4.227, 0.615, 10.246], [0.398, 6.431, 8.5], [9.341, 2.633, 6.472], [5.464, 5.36, 10.692], [5.045, 5.072, 13.899], [2.081, 8.043, 5.776], [0.166, 2.857, 7.374], [4.703, 9.292, 6.367], [3.981, 4.809, 10.33], [6.062, 10.117, 6.878], [10.09, 9.16, 5.467], [7.478, 5.39, 15.212], [6.029, 2.026, 8.994], [7.541, 8.968, 10.989], [9.2, 10.286, 6.243], [0.955, 9.519, 9.759], [1.548, 3.512, 9.789], [2.862, 0.888, 15.981], [9.614, 5.577, 7.904], [0.487, 1.928, 12.252], [6.652, 4.822, 13.944], [9.737, 2.328, 9.857], [6.267, 6.156, 8.433], [5.266, 8.941, 14.061], [4.55, 5.86, 6.523], [0.128, 8.652, 12.145], [10.116, 6.56, 5.536], [7.469, 5.895, 6.217], [5.995, 3.833, 6.994], [8.076, 2.392, 7.451], [5.718, 0.513, 9.685], [6.193, 0.848, 13.351], [9.087, 5.544, 6.328], [9.651, 2.397, 11.47], [3.85, 4.76, 8.694], [2.754, -0.378, 16.971], [2.866, 7.299, 16.715], [6.637, 7.707, 10.535], [10.497, 8.471, 10.516], [6.465, 2.39, 7.476], [9.387, 3.919, 12.08], [0.379, 6.946, 10.008], [9.438, 7.826, 12.934], [6.515, 3.975, 20.557], [8.288, -0.081, 20.036], [4.847, -0.058, 22.183], [8.339, 1.204, 23.762], [9.253, 7.43, 14.475], [1.256, 5.362, 20.115], [0.254, 9.878, 16.344], [6.585, 2.355, 24.191], [6.664, 1.225, 20.411], [9.277, 5.731, 16.13], [10.085, 3.79, 22.66], [1.872, 1.796, 19.273], [4.846, 5.192, 22.178], [10.092, -0.086, 24.136], [1.335, -0.052, 22.179], [4.841, 6.452, 23.759], [8.354, 8.729, 18.822], [8.242, 3.522, 18.83], [10.094, 7.605, 24.189], [8.342, 7.92, 22.376], [4.844, 7.919, 22.371], [6.516, 9.183, 20.56], [3.125, 2.316, 16.804], [4.84, 1.204, 23.762], [9.873, 1.141, 19.847], [5.013, 5.329, 20.05], [0.072, 7.63, 16.804], [6.513, 2.548, 18.796], [3.026, 9.617, 20.325], [1.336, 1.205, 23.761], [6.815, 6.349, 19.823], [1.336, 2.672, 22.37], [1.338, 6.455, 23.756], [4.868, 4.096, 18.458], [0.842, 9.491, 18.376], [1.083, 0.115, 20.073], [6.595, -0.086, 24.134], [4.838, 2.666, 22.367], [3.088, 5.162, 24.121], [10.092, 9.042, 22.663], [8.334, 5.198, 22.179], [3.087, 3.785, 22.657], [8.336, 2.671, 22.372], [1.33, 5.195, 22.176], [4.5, 1.735, 19.19], [0.561, 5.556, 15.177], [6.76, 7.415, 16.917], [10.133, 7.752, 18.875], [3.133, 4.289, 20.475], [3.089, 7.602, 24.187], [1.186, 8.913, 14.837], [4.981, 0.036, 20.118], [10.239, 3.99, 20.48], [6.589, 5.162, 24.135], [9.2, 5.929, 18.174], [6.589, 7.604, 24.193], [6.401, 7.967, 18.681], [6.594, 9.038, 22.665], [8.347, -0.053, 22.181], [3.064, 8.446, 18.338], [8.437, 5.129, 20.005], [6.587, 3.789, 22.662], [8.553, 1.655, 14.556], [10.086, 2.356, 24.189], [3.089, -0.087, 24.13], [8.34, 6.452, 23.763], [3.088, 2.354, 24.187], [6.413, -0.063, 15.724], [10.118, 9.204, 20.597], [1.341, 7.922, 22.365], [10.085, 5.164, 24.131], [3.092, 9.038, 22.662], [2.66, 6.577, 13.876], [7.942, 0.999, 16.379], [0.361, 2.945, 14.465], [3.16, 3.048, 18.536], [10.273, 2.865, 18.316], [9.722, 3.811, 16.273], [2.264, 3.75, 13.613], [4.428, 7.03, 19.162], [8.308, 1.635, 11.971], [6.863, 3.288, 13.564], [1.356, 1.098, 15.358], [8.833, 9.674, 15.885], [7.15, 8.264, 15.019], [1.672, 7.146, 19.275], [6.794, 2.465, 16.764], [4.936, 9.404, 18.453], [3.986, 0.762, 14.823], [2.572, 1.853, 10.986], [1.634, 4.291, 18.385], [9.999, 6.47, 20.433], [7.544, 0.685, 18.281], [1.59, 7.171, 15.364], [9.836, 1.147, 16.976], [3.355, 5.083, 13.001]]}, "run_times": ["melt and quench of 2 cells with the learned potential PET-MAD, 64 runs (168 atoms): 2,312 to 5,656 s each on 4 vCPUs (AMD EPYC, Intel Xeon).", "r²SCAN relaxation in VASP, 128 runs (168 atoms): 1,260 to 5,704 s each on 16 vCPUs (AMD EPYC, Intel Xeon).", "HSE06 single point in VASP, 4 runs (168 atoms): 2,047 to 4,325 s each on 16 vCPUs (AMD EPYC)."]}